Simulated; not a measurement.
{"material": "amorphous Hf₅₅Al₂₃Zr₂₂ oxynitride with 10% N", "family": "amorphous high-κ oxides", "design": {"base": "Hf", "second": "Al", "second_percent": 23, "third": "Zr", "third_percent": 22, "fourth": null, "fourth_percent": 0, "nitrogen": 10}, "nominal_atomic_percent": {"Al": 8.23, "Hf": 19.68, "N": 6.42, "O": 57.8, "Zr": 7.87}, "method": "One cell of this glass, which learned potentials quenched from the melt and DFT then relaxed. One cell's values scatter about the glass's. Springs kept the hot anions from pairing. So fast a quench leaves more disorder than a real glass has, and the composition may really crystallise or unmix. VASP then calculated the cells in r²SCAN+rVV10 at one k-point, without spin. A cell counts as relaxed if no force is over 0.15 eV/Å. A learned potential proposes how the ions follow a strain or a field, and directions in which it slides are pinned. That can leave one cell's modulus a fifth too high. The moduli are Voigt's averages, an upper bound. Neighbours are counted within 1.32 times the cation's usual distance to its three nearest anions, and their means are over the cations. The mean bond length averages each kind of bond's median. The formation energy is from the elements' crystals and molecules, whose runs had their own cutoff and k-meshes, with no correction. The electrons' responses are plain r²SCAN's. The spectrum is of independent electrons on a finer mesh, with the empty bands raised by HSE06's shift. Tauc's line is fitted where α is 30,000 to 200,000 per cm, and no gap is given where it ends well below the cells' lowest transitions. The index is at 633 nm, from ε∞ in a finite field, with that spectrum's dispersion.", "check_against_measurements": {"summary": "Against measurements on dense films and bulk glasses of oxides and oxynitrides, this method's mean error, and its root-mean-square error in a change, were: density 1% low and 5% (45 cases); Young's modulus 18% low and 21% (29 cases); index 1% high and 3% (34 cases); dielectric constant κ 3% low and 37% (76 cases); Tauc gap 13% low and 23% (31 cases, and 1 with no value). Over amorphous materials of all sorts, they were 1% high and 2% for 50 bond lengths, and 1% high and 13% for 53 coordination numbers. No formation energy or thermal conductivity was compared.", "properties": {"density": {"bar": "met", "least_change_taken_as_resolved": "12%"}, "Young's modulus": {"bar": "missed, with an error in a change of 21% (23% among films), against a bar of 11% and 64% for predicting no change", "least_change_taken_as_resolved": "26%"}, "refractive index": {"bar": "missed, with an error in a change of 4.1% among films, against a bar of 3.5% and 19% for predicting no change", "least_change_taken_as_resolved": "7%"}, "dielectric constant κ": {"bar": "missed, with an error in a change of 37% (45% among films), against a bar of 15% and 90% for predicting no change", "least_change_taken_as_resolved": "57%"}, "Tauc gap": {"bar": "missed, with an error in a change of 23%, against a bar of 9% and 39% for predicting no change", "least_change_taken_as_resolved": "26%"}, "mean bond length": {"bar": "missed, with an error in a change of 2.7% among films, against a bar of 2% and 22% for predicting no change", "least_change_taken_as_resolved": "4%"}, "mean coordination number": {"bar": "missed, with an error in a change of 13% (15% among films), against a bar of 10% and 69% for predicting no change", "least_change_taken_as_resolved": "17%"}}}, "atoms_in_the_cell": {"Al": 8, "Hf": 20, "N": 6, "O": 59, "Zr": 8}, "density_g_per_cm3": 7.748, "youngs_modulus_gpa": 150.124, "mean_coordination": 6.167, "mean_bond_length_angstrom": 2.082, "formation_energy_ev_per_atom": -3.416, "bulk_modulus_gpa": 133.06, "shear_modulus_gpa": 57.214, "failures": [], "structure_from_the_learned_potential": {"cubic_cell_side_angstrom": 10.668, "positions_angstrom": {"Al": [[4.585, 1.141, 0.31], [0.906, 4.348, 2.078], [6.012, 7.959, 7.051], [9.615, 2.503, 6.08], [4.661, 8.73, 9.981], [2.248, 1.449, 2.045], [7.532, 1.956, 1.254], [7.524, 7.94, 4.088]], "Hf": [[7.831, 4.955, 2.245], [10.321, 7.541, 2.202], [2.112, 8.26, 4.396], [1.068, 1.916, 8.634], [2.284, 9.309, 1.084], [2.104, 3.378, 5.18], [3.954, 0.45, 4.123], [4.488, 3.31, 7.772], [6.526, 0.411, 6.538], [7.42, 5.2, 7.095], [8.38, 2.948, 9.042], [10.11, 5.305, 4.59], [9.406, 0.01, 3.931], [4.682, 3.554, 2.259], [3.279, 6.316, 7.743], [4.637, 5.398, 5.035], [0.918, 0.271, 6.045], [5.894, 4.579, 10.27], [7.122, 10.489, 9.662], [2.863, 4.452, 10.418]], "N": [[3.264, 4.589, 6.5], [6.68, 3.092, 2.518], [3.688, 6.954, 4.14], [6.425, 3.844, 8.494], [4.683, 3.014, 0.16], [4.279, 5.31, 9.231]], "O": [[8.371, 9.296, 4.962], [10.411, 9.443, 7.057], [4.815, 1.404, 7.126], [2.536, 8.837, 9.586], [7.787, 3.585, 0.36], [6.026, 4.003, 5.931], [4.029, 8.236, 0.861], [0.152, 3.866, 5.796], [1.634, 7.862, 2.387], [7.127, 7.313, 5.696], [5.809, 1.011, 4.631], [3.255, 9.615, 3.05], [10.201, 1.499, 7.419], [9.865, 4.603, 2.433], [4.166, 1.523, 2.334], [8.558, 1.28, 10.444], [8.572, 5.199, 9.083], [9.98, 7.461, 8.746], [8.313, 4.261, 4.397], [2.299, 1.615, 3.957], [2.46, 7.992, 6.78], [5.896, 5.426, 3.283], [1.821, 10.643, 7.954], [0.39, 8.786, 0.431], [4.047, 5.277, 1.341], [9.275, 6.155, 6.328], [9.474, 6.567, 0.608], [2.8, 10.155, 5.562], [8.768, 9.357, 10.131], [2.784, 2.932, 8.995], [10.505, 3.411, 9.418], [1.671, 5.64, 8.828], [8.558, 3.533, 7.058], [9.335, 9.238, 2.376], [8.113, 1.43, 5.445], [4.833, 10.483, 9.475], [7.305, 1.266, 8.242], [5.226, 9.462, 6.25], [4.629, 8.07, 8.335], [0.479, 9.733, 4.457], [10.459, 1.49, 4.836], [8.735, 1.103, 2.326], [8.586, 6.717, 3.277], [3.994, 3.613, 4.15], [2.933, 0.517, 0.562], [5.189, 6.343, 6.739], [6.231, 8.304, 3.029], [0.856, 0.314, 1.947], [1.976, 3.087, 1.453], [6.833, 6.091, 0.743], [1.931, 2.027, 6.651], [6.305, 0.755, 0.668], [0.362, 0.407, 9.85], [7.303, 7.057, 8.113], [1.16, 5.37, 0.662], [0.322, 7.1, 4.27], [6.405, 8.58, 10.283], [7.31, 9.434, 7.61], [1.358, 4.64, 3.734]], "Zr": [[0.596, 9.184, 9.001], [8.901, 8.088, 6.84], [10.528, 5.53, 9.665], [9.86, 10.642, 0.822], [3.557, 9.686, 7.497], [7.989, 7.337, 10.05], [4.803, 7.117, 2.433], [6.894, 2.837, 4.533]]}}, "structure_relaxed_by_dft": {"cubic_cell_side_angstrom": 10.591, "positions_angstrom": {"Al": [[4.423, 0.984, 0.4], [1.009, 4.363, 2.222], [5.959, 8.002, 6.876], [9.702, 2.52, 6.049], [4.406, 8.591, 9.747], [2.246, 1.142, 2.361], [7.378, 2.009, 1.232], [7.373, 8.326, 3.984]], "Hf": [[7.797, 5.091, 2.264], [10.044, 7.484, 2.187], [1.929, 8.015, 4.403], [1.091, 1.81, 8.59], [2.237, 8.966, 1.132], [2.191, 3.163, 5.146], [4.412, 10.354, 4.049], [4.457, 3.325, 7.743], [6.957, 0.373, 6.253], [7.37, 5.113, 7.104], [8.307, 2.903, 8.985], [10.134, 5.252, 4.736], [9.545, 0.291, 3.797], [4.396, 3.272, 2.207], [3.156, 6.31, 7.584], [4.564, 5.404, 4.957], [1.157, 0.211, 5.935], [5.816, 4.476, 10.316], [6.989, 10.411, 9.542], [2.846, 4.442, 10.29]], "N": [[3.273, 4.513, 6.467], [6.486, 3.234, 2.418], [3.673, 6.902, 3.897], [6.388, 3.775, 8.499], [4.553, 2.87, 0.114], [4.276, 5.276, 9.121]], "O": [[8.222, 9.667, 4.939], [10.433, 9.324, 6.994], [5.017, 1.383, 7.123], [2.455, 8.433, 9.628], [7.782, 3.616, 0.382], [5.999, 4.035, 5.924], [4.068, 8.121, 0.843], [0.329, 3.85, 5.964], [1.463, 7.511, 2.365], [7.165, 7.508, 5.549], [5.884, 1.111, 4.582], [2.926, 9.511, 2.983], [10.316, 1.372, 7.237], [9.927, 5.0, 2.568], [4.238, 1.202, 2.34], [8.414, 1.277, 10.351], [8.468, 5.168, 9.009], [9.823, 7.431, 8.702], [8.329, 4.321, 4.308], [2.568, 1.284, 4.192], [1.985, 7.288, 6.291], [6.001, 5.582, 3.422], [1.942, 10.423, 7.959], [0.271, 8.748, 0.504], [4.069, 5.143, 1.334], [9.176, 6.039, 6.391], [9.285, 6.446, 0.584], [2.953, 9.751, 5.576], [8.533, 9.264, 10.164], [2.729, 2.908, 8.965], [10.408, 3.311, 9.296], [1.635, 5.605, 8.784], [8.571, 3.472, 7.025], [9.154, 9.29, 2.439], [8.295, 1.638, 5.205], [4.636, 10.44, 9.452], [7.454, 1.193, 8.06], [5.381, 9.585, 5.926], [4.428, 8.318, 7.964], [0.517, 9.662, 4.426], [0.14, 1.662, 4.775], [8.583, 1.258, 2.302], [8.133, 7.012, 3.006], [4.045, 3.557, 4.157], [2.723, 0.338, 0.686], [5.09, 6.444, 6.574], [5.814, 8.84, 3.257], [0.545, 0.537, 2.171], [2.123, 2.965, 1.892], [6.644, 6.121, 0.764], [2.279, 1.856, 6.727], [6.211, 0.741, 0.629], [0.302, 0.339, 9.757], [7.163, 6.991, 7.976], [1.111, 5.096, 0.638], [10.536, 7.168, 4.295], [6.185, 8.489, 9.993], [7.267, 9.343, 7.535], [1.439, 4.67, 3.889]], "Zr": [[0.622, 9.043, 8.938], [8.9, 8.009, 6.733], [10.408, 5.435, 9.598], [9.693, 0.001, 0.816], [3.906, 10.327, 7.389], [7.819, 7.278, 9.906], [4.913, 7.03, 2.366], [6.795, 2.948, 4.412]]}}, "run_times": ["melt and quench on the learned potential PET-MAD-S 1.6 (with VASP's single points, to correct its pressure), 6 runs (98 to 103 atoms): 5,162 to 12,408 s each on 4 vCPUs (AMD EPYC).", "r²SCAN+rVV10 relaxation in VASP, 6 runs (98 to 103 atoms): 376 to 1,146 s each on 16 vCPUs (AMD EPYC).", "r²SCAN response to a field in VASP, 4 runs (98 to 103 atoms): 857 to 1,720 s each on 16 vCPUs (AMD EPYC, Intel Xeon).", "r²SCAN+rVV10 force constants in VASP, 4 runs (98 to 103 atoms): 556 to 847 s each on 16 vCPUs (AMD EPYC, Intel Xeon).", "r²SCAN+rVV10 elastic constants in VASP, 6 runs (98 to 103 atoms): 822 to 1,437 s each on 16 vCPUs (AMD EPYC, Intel Xeon).", "HSE06 levels in VASP, 4 runs (98 to 103 atoms): 154 to 280 s each on 16 vCPUs (AMD EPYC, Intel Xeon).", "r²SCAN optical spectrum in VASP, 4 runs (98 to 103 atoms): 554 to 908 s each on 16 vCPUs (AMD EPYC, Intel Xeon)."]}